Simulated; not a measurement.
{"material": "amorphous Ca₆₈Ti₂₀La₁₂", "nominal_atomic_percent": {"Ca": 68.0, "La": 12.0, "Ti": 20.0}, "how_its_cells_were_made": "The learned potential PET-MAD-S 1.6 cooled 6 melts of about 100 atoms (starting temperature 1600 to 1900 K) at 17 to 21 K/ps, with its pressure corrected to DFT's, to 45% of their starting temperature, and then to 300 K in a few ps. VASP, in r²SCAN at one k-point, without spin, then relaxed each glass's atoms and volume at 0 K. So fast a quench leaves more disorder than a real glass has, and the composition may really crystallise or unmix.", "caution": "Some of these results are doubtful; see the notes after them.", "cell": "Number 2 of 5. One cell's values scatter about the glass's.", "atoms_in_the_cell": {"Ca": 68, "La": 12, "Ti": 20}, "structure": {"method": "A learned potential's quench, relaxed in r²SCAN by VASP.", "cubic_cell_side_angstrom": 15.527, "positions_angstrom": {"Ca": [[0.98, 12.21, 3.51], [7.26, 9.55, 1.38], [5.23, 1.05, 6.7], [6.29, 9.92, 5.01], [10.27, 8.86, 13.55], [6.9, 14.14, 9.36], [4.24, 12.12, 11.31], [0.43, 12.65, 11.61], [9.34, 7.22, 3.57], [8.98, 12.33, 15.33], [4.46, 7.1, 11.42], [0.34, 6.1, 6.82], [8.58, 1.73, 11.42], [0.57, 1.79, 11.43], [2.27, 9.61, 5.82], [0.88, 0.38, 1.51], [0.9, 12.55, 15.39], [3.58, 4.02, 5.65], [12.66, 12.15, 6.14], [10.75, 4.81, 0.76], [10.67, 14.44, 12.66], [10.18, 4.67, 8.86], [0.08, 8.97, 0.79], [0.43, 3.08, 4.12], [12.0, 6.86, 6.33], [8.12, 7.21, 10.92], [13.05, 2.77, 7.1], [7.46, 13.67, 5.59], [1.82, 6.77, 3.43], [4.5, 11.97, 15.18], [0.99, 6.15, 12.8], [11.67, 9.14, 1.47], [6.4, 9.61, 13.29], [4.5, 7.08, 7.25], [7.76, 6.38, 15.13], [13.06, 13.02, 2.14], [9.6, 10.72, 7.49], [13.99, 5.39, 10.14], [14.2, 15.01, 9.01], [9.69, 11.56, 3.56], [3.89, 6.84, 15.42], [6.11, 9.81, 9.16], [4.3, 12.33, 7.3], [13.65, 5.85, 2.84], [0.57, 12.31, 7.54], [12.98, 1.85, 1.86], [14.25, 9.29, 4.38], [2.32, 9.65, 13.39], [14.44, 9.09, 11.91], [2.65, 14.8, 9.41], [8.27, 7.35, 7.26], [13.29, 6.84, 14.49], [10.59, 3.65, 4.39], [12.83, 11.54, 14.22], [12.55, 11.79, 10.25], [8.88, 11.43, 11.19], [14.47, 15.27, 5.09], [3.6, 9.93, 2.25], [10.53, 4.91, 12.61], [8.82, 1.64, 7.42], [2.55, 4.59, 9.65], [13.91, 15.22, 14.07], [10.59, 14.36, 8.56], [13.83, 3.34, 14.0], [7.34, 4.41, 5.62], [12.21, 1.9, 10.87], [10.73, 15.29, 4.43], [1.2, 1.93, 7.52]], "La": [[6.39, 4.25, 12.5], [11.44, 8.23, 9.88], [14.21, 9.17, 8.22], [4.85, 1.43, 10.97], [5.65, 6.34, 3.14], [1.96, 9.13, 9.58], [2.62, 14.85, 5.03], [3.2, 3.43, 13.72], [6.26, 4.3, 9.22], [3.09, 15.21, 13.83], [1.1, 4.2, 0.67], [6.66, 14.6, 12.97]], "Ti": [[7.78, 1.53, 3.83], [4.38, 12.71, 4.03], [9.56, 1.57, 1.71], [6.12, 12.7, 2.44], [6.27, 14.32, 0.4], [6.57, 1.31, 1.37], [8.29, 14.76, 2.21], [5.69, 15.23, 3.49], [3.86, 1.73, 0.84], [3.84, 14.4, 1.8], [8.59, 0.18, 15.09], [5.64, 1.69, 14.22], [5.74, 3.76, 0.36], [8.15, 2.84, 14.77], [7.88, 3.71, 2.06], [10.68, 1.83, 14.65], [5.55, 3.17, 3.11], [3.47, 1.46, 3.4], [10.92, 15.12, 0.57], [3.36, 4.05, 2.28]]}}, "density": {"method": "The volume that VASP's r²SCAN gave after the learned potential's quench.", "known_error": "Against 31 measured amorphous metals it was 3% high on average, and its root-mean-square error in a change was 9%.", "g_per_cm3": 2.37}, "resistivity": {"method": "Calculated by the Kubo–Greenwood formula, in r²SCAN without spin, by our plane-wave PAW DFT code, at 500 eV on a shifted 3×3×3 mesh. The formula's delta function is broadened to a half-width of 0.1 eV at 1/e of its height. The conductivity is averaged over the axes. The structure is VASP's relaxed one, with no thermal motion, so the temperature enters only by the Fermi function. Spin–orbit coupling, localisation beyond the cell, and a real sample's impurities, voids and surfaces are left out.", "known_error": "It narrowly missed our bar on 93 measured amorphous metals with under 40% of Mn, Fe and Co. It was about 10% low on average, and the root-mean-square error of the logarithm was 26% (32% among films), against 53% for one constant. By a split made afterwards, the 71 that are based on transition metals give 21% against 28%, with 83% of clearly different pairs in the right order, where our bar is 85%. All ten that measure over 300 µΩ cm came out at 0.4 to 0.7 of that. Only one of the 93 held nitrogen, and none was a boride or phosphide of an early transition metal.", "cautions": ["Some of these results are doubtful; see the notes after them."], "at_300_k_microohm_cm": 139.0, "at_other_broadenings_microohm_cm": {"0.05 eV": 139.0, "0.2 eV": 143.0, "0.4 eV": 165.0}, "notes_on_the_results": {"cautions": ["In this cell, Bragg reflections are stronger than in most of our glasses, and such partial order can lower the resistivity.", "Among the checked alloys that were calculated at 100 to 200 µΩ cm, one constant did as well as this method (22%), so a small difference from another such alloy may not be real."]}}, "density_of_states": {"method": "Our sums over the same levels, in r²SCAN without spin, by our plane-wave PAW DFT code, each broadened by exp(−x²/s²) with s = 0.15 eV, and counting both spins.", "known_error": "It wasn't checked against measurements. A measured Sommerfeld coefficient is larger than the bare one, by the electrons' coupling to vibrations and spins.", "at_the_fermi_level_per_ev_and_atom": 1.3}, "notes_on_the_results": {"caution": ["Some or all of this alloy's cells have partly unmixed, into domains about as wide as a cell. So the values can depend on the cell's size, and needn't be a uniform glass's."]}, "run_times": ["r²SCAN ground state and Kubo–Greenwood sums in our DFT code (100 atoms): 476 s on 60 vCPUs (Intel Xeon)."]}